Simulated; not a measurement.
{"formula": "Sr2(VO)3(SeO3)5", "space_group": "Pnma", "property": "relaxed structure and ground state", "method": {"name": "BLYP", "program": "dft", "in_general": "The crystal is relaxed with density functional theory in a plane-wave PAW code, using BLYP, a GGA functional, with spin. DFT starts from a learned potential's guess (PET-MAD or PET-OMat) where that lies near the starting structure, and from the starting structure too where the guess goes far. A few collinear magnetic orders are tried wherever a moment survives, and the relaxation keeps the starting symmetry unless such an order lowers it. All this is at 0 K, for perfectly ordered crystals, without zero-point energy, spin–orbit coupling, a Hubbard U or long-range dispersion forces."}, "structure": {"cell": {"a": 17.651, "b": 10.916, "c": 9.31}, "sites": [["Sr", "4c", 0.1918, 0.25, 0.1123], ["Sr", "4c", 0.2876, 0.25, 0.6329], ["V", "4c", 0.4842, 0.25, 0.5237], ["V", "8d", 0.1591, 0.5081, 0.464], ["Se", "4c", 0.0665, 0.25, 0.5978], ["Se", "8d", 0.0498, 0.0212, 0.1786], ["Se", "8d", 0.1887, 0.5164, 0.8116], ["O", "4c", 0.047, 0.25, 0.7749], ["O", "4c", 0.4415, 0.25, 0.3699], ["O", "8d", 0.0639, 0.1163, 0.0274], ["O", "8d", 0.0882, 0.6008, 0.46], ["O", "8d", 0.0863, 0.6184, 0.1172], ["O", "8d", 0.125, 0.082, 0.2763], ["O", "8d", 0.1342, 0.1297, 0.5937], ["O", "8d", 0.2167, 0.5689, 0.639], ["O", "8d", 0.2379, 0.6186, 0.9143], ["O", "8d", 0.2539, 0.1048, 0.8479]], "relaxed_in": "BLYP", "starting_structure": "a measured one from the Crystallography Open Database", "before_relaxation": {"space_group": "Pnma", "cell": {"a": 16.921, "b": 10.644, "c": 9.059}, "sites": [["Sr", "4c", 0.191, 0.25, 0.1143], ["Sr", "4c", 0.2824, 0.25, 0.6449], ["V", "4c", 0.4794, 0.25, 0.5207], ["V", "8d", 0.1593, 0.5076, 0.4694], ["Se", "4c", 0.0628, 0.25, 0.6036], ["Se", "8d", 0.0471, 0.0187, 0.1825], ["Se", "8d", 0.1854, 0.5195, 0.8214], ["O", "4c", 0.044, 0.25, 0.7813], ["O", "4c", 0.4323, 0.25, 0.368], ["O", "8d", 0.0604, 0.1154, 0.0331], ["O", "8d", 0.0889, 0.6065, 0.4646], ["O", "8d", 0.0898, 0.6157, 0.1191], ["O", "8d", 0.1215, 0.0827, 0.2831], ["O", "8d", 0.1302, 0.1305, 0.6005], ["O", "8d", 0.2172, 0.5653, 0.6505], ["O", "8d", 0.2394, 0.6199, 0.9219], ["O", "8d", 0.2482, 0.1059, 0.8604]]}}, "values": {"volume_Å3_per_atom": 16.02, "density_g_per_cm3": 3.74, "formation_energy_eV_per_atom": -1.717, "band_gap_eV": 1.27, "least_direct_gap_eV": 1.27, "magnetic_order": "antiferromagnetic", "net_spin_moment_μB_per_formula_unit": 0.0, "largest_atomic_spin_moment_μB": 0.67}, "measured": ["The calculation began from the structure of COD 4317369 (Zhang et al., Inorganic Chemistry, 2010, doi:10.1021/ic1020737)."], "notes_on_the_results": {"notes": ["Relaxed Sr₂(VO)₃(SeO₃)₅: space group Pnma, 112 atoms in the primitive cell, 16.02 Å³ per atom, 3.74 g/cm³", "Neighbours: Sr1 has 8 O at 2.56 to 3.13 Å [2 more O at 3.39 Å]. Sr2 has 8 O (6 at 2.53 to 2.65 and 2 at 3.03 Å) [distorted SrO₈ cube]. V1 and V2 have 6 O (1 at 1.61 to 1.62 and 5 at 1.98 to 2.33 Å) [VO₆ octahedron, uneven bonds, angles 69 to 109°]. Se1, Se2 and Se3 have 3 O at 1.68 to 1.79 Å [SeO₃ trigonal pyramid]. O1 has 1 Se at 1.68 Å and 1 V at 2.18 Å (Se–O–V 161°). O2 and O4 have 1 V at 1.61 to 1.62 Å. O3, O5, O6 and O8 have 1 Se at 1.74 to 1.78 Å, 1 V at 2.03 to 2.09 Å (Se–O–V 118 to 121°) and 1 Sr at 2.56 to 2.80 Å. O7 has 1 Se at 1.78 Å, 1 V at 1.98 Å (Se–O–V 136°) and 1 Sr at 3.03 Å. O9 has 1 Se at 1.71 Å, 1 V at 2.33 Å and 1 Sr at 2.53 Å. O10 has 1 Se at 1.79 Å, 1 V at 2.15 Å (Se–O–V 101°) and 2 Sr at 2.62 and 3.13 Å. The shortest Sr–V distance is 3.61 Å.", "Formation energy: −1.717 eV per atom, from fcc Sr (space group Fm-3m), bcc V (space group Im-3m), trigonal Se (space group P3_121) and O₂ molecules.", "Magnetism: antiferromagnetic, with no net moment. Spins are opposed in all of the V2–V2 pairs at 5.28 Å and in half of the V1–V2 pairs at 5.49 Å. The moments within atomic spheres, whose radii are about 0.4 of each atom's shortest bond and so grow with it, are V1 ±0.67, V2 ±0.66, O2 ±0.08, O4 ±0.08 μB. A doubled cell would be over our limit of 160 atoms, so spins that are one cell apart were parallel in every start.", "This is the lowest state found from 39 collinear starts. On the structure relaxed from parallel spins, rougher runs with fewer k-points give the states these energies in meV per V, by the share of pairs that are opposed: this order (all of V2–V2 at 5.28 Å, half of V1–V2 at 5.49 Å and all of V2–V2 at 5.66 Å), −2.8; all of V2–V2 at 5.28 Å, half of V1–V2 at 5.49 Å and 2/3 of V2–V2 at 5.66 Å, −2.8; none of V2–V2 at 5.28 Å, all of V1–V2 at 5.49 Å and all of V2–V2 at 5.66 Å, −2.5; parallel, 0. With the full k-points, and relaxed only where that promised a gain, this state lies 2.8 meV per V below parallel spins. Relaxing this order promised next to no gain, so its structure is the one to which the parallel start relaxed. The list leaves out further states, from −2.4 up.", "Band gap (BLYP): 1.27 eV, direct, at the zone-boundary point k = (0, 0, 0.5). The conduction bands are as low at the zone-boundary point k = (0, 0.5, 0), to within 0.01 eV. Here k is in the reciprocal axes of the conventional cell."]}, "run_times": {"this_calculation": ["The learned potential PET-OMat, first guess at the structure, which DFT may not use (112 atoms): 34 s on 4 vCPUs (AMD EPYC).", "BLYP single point, 43 runs (112 atoms, spin-polarised): from 22 s (4 k-points, light settings) to 8.1 min (24 k-points) on 16 vCPUs, summing to 40 min.", "BLYP single point (112 atoms, 4 k-points, light settings): 35 s on 4 vCPUs (AMD EPYC).", "BLYP relaxation (112 atoms, 8 k-points, spin-polarised, 10 steps): 4.2 min on 16 vCPUs (Intel Xeon).", "BLYP single point with band energies, 2 runs (112 atoms, 24 k-points, spin-polarised): 8.7 min (bands at 38 k-points) and 10 min (bands at 45 k-points) on 16 vCPUs (Intel Xeon).", "Together these used 17 vCPU-hours."]}}